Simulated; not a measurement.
{"formula": "Ba3Ti4O9", "space_group": "C2", "property": "magnetic ordering temperature, exchange couplings and magnons", "method": {"name": "r²SCAN+U (U = 1.4 eV on Ti) fit to collinear orders' energies, with a classical Monte Carlo", "program": "The DFT code and UppASD 6.0.2", "known_error": "On oxides and fluorides with a U it was mostly too low, and came within a quarter of the measured ordering temperature for 7 of 9 in our first test but only 1 of 11 in a second, where it gave 0.1 to 2 times the measured one, and it was far too high for a ferromagnetic iodide."}, "notes": ["These values belong to the calculated collinear order, which may well not be the real one, and another order would have others.", "The couplings are from the energies of collinear orders, with the relaxed crystal held. 22 runs were made, in cells of up to 64 atoms. The k-meshes have 24 to 48 points.", "The Curie–Weiss temperature is much rougher than an ordering temperature, and can have the wrong sign where couplings compete.", "A coupling's neighbours are the number of such pairs that an atom of its first site has, on average.", "With the same couplings, quantum spins S would have mean-field and Curie–Weiss temperatures (S + 1)/S times as large as these classical ones.", "With a U the couplings and magnons may still be too strong. Classical spins order too low, which can hide that in the temperature.", "An element's sites are numbered as they come in the structure.", "The remaining notes are on the crystal's structure and ground state.", "r²SCAN+U can choose the wrong magnetic order, or give one to a crystal that really has none.", "A U can give moments to a compound with one d electron that really has none, as it does the metal SrVO₃, and VO₂, whose ions really pair.", "With a U, an order of the d orbitals can distort a crystal far more than it really does."], "caution": "Some of these results are doubtful; see the notes after them.", "structure": {"cell": {"a": 9.868, "b": 5.655, "c": 8.401, "beta": 112.56}, "sites": [["Ba", "2a", 0, 0, 0], ["Ba", "4c", 0.0742, 0.5043, 0.731], ["Ti", "4c", 0.1588, 0.0116, 0.4824], ["Ti", "4c", 0.2198, 0.5019, 0.1551], ["O", "2a", 0, 0.5063, 0], ["O", "4c", 0.0576, 0.0009, 0.6664], ["O", "4c", 0.1999, 0.7495, 0.3267], ["O", "4c", 0.2056, 0.2644, 0.3409], ["O", "4c", 0.2495, 0.7617, 0.9952]], "relaxed_in": "r²SCAN+U (U = 1.4 eV on Ti)", "starting_structure": "a calculated one from the Open Quantum Materials Database"}, "values": {"neel_temperature_K": null, "mean_field_temperature_K": null, "curie_weiss_temperature_K": 48, "model_keeps_the_order": null, "magnon_bandwidth_meV": null, "mean_spins_with_what_they_induce_μB": {"Ti1": 1.0, "Ti2": 1.0}, "chief_couplings": [{"pair": "Ti1–Ti2", "distance_Å": 2.81, "neighbours": 1, "spins": "parallel", "J_meV": 2.0}, {"pair": "Ti1–Ti2", "distance_Å": 4.11, "neighbours": 1, "spins": "parallel", "J_meV": 6.0}, {"pair": "Ti1–Ti2", "distance_Å": 4.15, "neighbours": 1, "spins": "opposed", "J_meV": 3.4}, {"pair": "Ti1–Ti1", "distance_Å": 3.26, "neighbours": 1, "spins": "opposed", "J_meV": -12.7}, {"pair": "Ti1–Ti1", "distance_Å": 3.3, "neighbours": 2, "spins": "parallel", "J_meV": 3.4}, {"pair": "Ti2–Ti2", "distance_Å": 4.04, "neighbours": 2, "spins": "parallel", "J_meV": 5.1}, {"pair": "Ti2–Ti2", "distance_Å": 4.12, "neighbours": 1, "spins": "opposed", "J_meV": 4.7}, {"pair": "Ti2–Ti2", "distance_Å": 5.69, "neighbours": 2, "spins": "opposed", "J_meV": -3.4}]}, "ground_state": {"method": "r²SCAN+U", "program": "dft", "energy_above_hull_meV_per_atom": 57, "magnetic_order": "antiferromagnetic"}, "notes_on_the_results": {"notes": ["They are fitted to E = −Σ J e·e over pairs of unit vectors, so a positive J favours parallel spins. There are 16 couplings, out to 5.9 Å, which take in those of longer bonds. Of the couplings, 8 are too small to tell from none, and taken as none. The fit misses the energies by 0.51 meV per spin, where those energies span 19 meV per spin. So large a misfit could hide weak couplings that matter, so the results are rough.", "All of one atom's couplings add up to: Ti1 +23.9, Ti2 +16.7 meV. In such a sum each counts as positive where it favours this order. In the model, parallel spins lie 3.9 meV per spin above this order, with the structure held.", "Cooled in UppASD, the model ends in a spiral or canted state, 0.23 meV per spin below this order. That gain is 2.2% of the cooled state's energy. In that state the Ti2–Ti2 pairs at 4.12 Å that are opposed in this order have a mean cosine of −0.06, and the Ti1–Ti2 pairs at 4.15 Å that are opposed in this order have a mean cosine of −0.23. The gain is under twice what the fit misses its own energies by, so it doesn't show which state is really lower.", "In a classical Monte Carlo (UppASD) the cooled state orders at 33 K, against 83 K in mean field. Since that state isn't the collinear order that was calculated, neither of its temperatures is given as a value.", "The remaining notes are on the crystal's structure and ground state.", "The crystal's relaxation began in space group R-3m with 16 atoms in the primitive cell, and didn't keep that symmetry.", "The lowest calculated mixture of competing phases rests on the fitted energy of Ti, with which that metal's compounds are usually off by 0.1 eV for each of its atoms, and seldom by over 0.3. Alloys and other metal-rich compounds of Ti are left out in r²SCAN+U, and one of them might lower the mixture."]}, "run_times": {"this_property": ["r²SCAN+U single point, 22 runs (spin-polarised): from 20 s (32 atoms, 48 k-points) to 2.1 min (64 atoms, 24 k-points) on 16 vCPUs (AMD EPYC), summing to 20 min.", "UppASD, classical Heisenberg Monte Carlo temperature scan with the model's ground state (8 spins and 28 couplings per cell, supercells of some thousands of spins): 26 s on 16 vCPUs (AMD EPYC).", "Together these used 5.4 vCPU-hours."]}}